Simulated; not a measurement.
{"formula": "Sr3Pt8Sn", "space_group": "R3m", "property": "Bader charges", "method": {"name": "r²SCAN, with Bader's analysis of the density", "program": "our DFT code", "known_error": "In our tests on over 100 crystals, our DFT code's and VASP's mean charges of an element differed by 0.01 e in the median, and by about 0.3 e at most, in perchlorates, where our DFT code's match a calculation with all the electrons."}, "notes": ["Sites are numbered by element in the order of the structure's list, and are given only where an element's atoms differ by 0.05 e or more.", "A Bader charge is not an oxidation state: in a salt it's usually smaller, and in an alloy it also counts how the atoms share the space.", "Our own script averages the atoms' charges, and gives any maximum of the density on a bond between two like atoms of a non-metal or metalloid to those atoms.", "Electrons between the atoms, as in an electride, count as an atom's unless the density has a maximum there.", "The values leave out spin–orbit coupling."], "values": {"mean_charges_e": {"Sr": 1.38, "Pt": -0.6, "Sn": 0.67}, "charges_of_unlike_sites_e": {"Pt1": -0.53, "Pt2": -0.64, "Pt3": -0.57, "Pt4": -0.64}, "mean_basin_volumes_Å3": {"Sr": 16.3, "Pt": 20.7, "Sn": 20.4}}, "structure": {"cell": {"a": 5.516, "c": 26.704}, "sites": [["Sr", "3a", 0, 0, 0], ["Sr", "3a", 0, 0, 0.1276], ["Sr", "3a", 0, 0, 0.5088], ["Pt", "3a", 0, 0, 0.3134], ["Pt", "3a", 0, 0, 0.8144], ["Pt", "9b", 0.1661, 0.8339, 0.8986], ["Pt", "9b", 0.1669, 0.8331, 0.3968], ["Sn", "3a", 0, 0, 0.6386]], "relaxed_in": "r²SCAN", "starting_structure": "a calculated one from the Alexandria database"}, "ground_state": {"method": "r²SCAN", "program": "our DFT code", "energy_above_hull_meV_per_atom": 55, "magnetic_order": "none"}, "run_times": {"this_property": ["Our DFT code, r²SCAN single point with Bader charges (12 atoms, 392 k-points): 41 s on 4 vCPUs (AMD EPYC)."]}}